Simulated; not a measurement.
{"property": "binding energies and charge levels of a defect pair", "host": "SiGe, ordered as zinc blende (the real alloy is random)", "formula": "SiGe", "space_group": "F-43m", "defect": "C on a site of Si next to an interstitial F", "symbol": "C_Si–F_i", "method": "The defects' values and the gaps are calculated by DFT, and not measured. The main ones are the hybrid HSE06's, with r²SCAN's beside them where those were obtained. The program is the DFT code, a plane-wave PAW code, at 420 eV, with one mean-value k-point in each supercell. In every functional the cell is held at r²SCAN's lattice, and the host's sites and the distances between them are r²SCAN's. At each charge r²SCAN relaxed many starts in the small cell (sites, bonds made or broken, spins and random moves), and the best of those in the main cell. HSE06 then relaxed the best few at the charges that might be stable, with further starts where a carrier might settle on one atom. In the main cell the lowest states' energies add r²SCAN's change from that k-point to a 2×2×2 mesh. Charged cells have Kumagai and Oba's correction (Phys. Rev. B 89, 195205), by our own code, with the static permittivity. Band edges are the perfect crystal's in the same functional, a hybrid's from a coarse mesh plus r²SCAN's change to a fine one, and they aren't shifted to the measured gap. As a check of the size, r²SCAN's lowest structures were relaxed again in the large cell. There is no spin–orbit coupling, dispersion term or vibrational energy. Each run's spin is collinear and fixed. Open shells with no net spin were tried only on dangling bonds in a covalent crystal, or where some moments had turned over by themselves. Holes on separate anions were mostly tried only with parallel spins, so their net spin is undecided.", "known_error": "Against 60 measured levels of pairs, most of them in Si and none a deep one in an oxide, this method's HSE06 missed by 0.09 eV on average and by at most 0.42, so close levels or spins may be in the wrong order, and 14 of the 60 came out metastable or at or beyond a band's edge. Against 18 measured binding energies HSE06 missed by 0.21 eV on average and by at most 0.74, nearly always binding too strongly. Other functionals' values weren't checked against measurements. Levels in wide-gap oxides and nitrides are probably less sure, since they move with the share of exact exchange. The large cell moved about 95% of r²SCAN's levels and bindings by 0.09 eV or less, though it tends to move a layered host's further. Searching 61 defects again, with three times the random moves, found a lower state in HSE06 for 5 of them, by 0.2 to 0.5 eV, and at 7 of 183 stable charges.", "definitions": "The two parts are nearest neighbours of their kinds of site, and an interstitial lies beside its partner or on an atom beside it. A binding energy is the separate parts' energy less the pair's, so it's positive where they attract. At a fixed charge the parts share it in the cheapest way that their counted states allow, which may leave a hole (h⁺) or an electron (e⁻) to the crystal. At a given Fermi level each has its own stable charge, and electrons come and go at that level. A neutral defect is the lowest of its neutral state and its charged ones with their carriers given to the crystal, at the band's edge or self-trapped. Each charge has the lowest sites, shape and spin that were found for it, so a level may join states on unlike sites. Levels are thermodynamic. Stable charges, structures and unlabelled values are HSE06's. A level at or just beyond an edge is of a localised state, and may lie inside the real gap, above all where HSE06's is too narrow. Another functional's values are for the same charges, from its own valence band, and may lie outside its own gap. They're left out where no such state was obtained in it, or its lowest isn't counted. A state isn't counted if a carrier has over 30% of its weight spread on the far half of the atoms, so shallow, hydrogen-like levels are missing, and such a donor or acceptor shows as charged across the gap. Nor is one in which the host breaks down at an extreme charge, by joining its anions with more holes than the parts bring or by further atoms leaving their sites, though most that have a milder charge's shape do count, as do most pairs with v_O at +2. Such states weren't searched in full. A state's energy is its cell's less the perfect cell's, with its electrons exchanged at the valence band's top and no reservoir for its atoms. Its nearest atoms are in Å from its middle. An atom's moment is the spin in its share of the cell, which can be a neighbour's dangling bond's. A small v is a vacancy.", "notes_with_values_in_HSE06_unless_they_name_another_method": ["Some of these results are doubtful; see the notes after them."], "band_gap_eV": {"HSE06": 1.1, "r2SCAN": 0.77}, "binding_energies": {"at_fixed_charge": [{"reaction": "C_Si(0) + F_i(+1) → C_Si–F_i(+1)", "binding_eV": {"HSE06": 0.34, "r2SCAN": 0.34, "r2SCAN_in_the_large_cell": 0.33}}, {"reaction": "C_Si(0) + F_i(-1) → C_Si–F_i(-1)", "binding_eV": {"HSE06": -0.18, "r2SCAN": -0.16, "r2SCAN_in_the_large_cell": -0.17}}], "by_fermi_level_in_HSE06": [{"fermi_level": "the valence band's top", "reaction": "C_Si(0) + F_i(+1) → C_Si–F_i(+1)", "binding_eV": {"HSE06": 0.34}}, {"fermi_level": "mid-gap", "reaction": "C_Si(0) + F_i(-1) → C_Si–F_i(+1) + 2 e⁻", "binding_eV": {"HSE06": -0.01}}, {"fermi_level": "the conduction band's bottom", "reaction": "C_Si(0) + F_i(-1) → C_Si–F_i(-1)", "binding_eV": {"HSE06": -0.18}}], "between_neutral_defects_in_HSE06": {"binding_eV": {"HSE06": 0.33}, "with_their_carriers_in_the_crystal": ["F_i(-1)"]}}, "stable_charges_in_HSE06": [1, -1], "charge_transition_levels": [{"transition": "(+1/-1)", "above_valence_band_eV": {"HSE06": 0.63, "r2SCAN": 0.39, "r2SCAN_in_the_large_cell": 0.4}, "below_conduction_band_in_HSE06_eV": 0.46}], "levels_of_metastable_charges_between": [{"transition": "(+1/0)", "above_valence_band_eV": {"HSE06": 0.75, "r2SCAN": 0.49}, "below_conduction_band_in_HSE06_eV": 0.34}, {"transition": "(0/-1)", "above_valence_band_eV": {"HSE06": 0.51, "r2SCAN": 0.29}, "below_conduction_band_in_HSE06_eV": 0.58}], "parts_alone": {"C_Si": {"stable_charges_in_HSE06": [0], "charge_transition_levels": []}, "F_i": {"stable_charges_in_HSE06": [1, -1], "charge_transition_levels": [{"transition": "(+1/-1)", "above_valence_band_eV": {"HSE06": 0.37, "r2SCAN": 0.14, "r2SCAN_in_the_large_cell": 0.15}, "below_conduction_band_in_HSE06_eV": 0.72}], "levels_of_metastable_charges_between": [{"transition": "(+1/0)", "above_valence_band_eV": {"HSE06": 0.83}, "below_conduction_band_in_HSE06_eV": 0.26}]}}, "states": [{"method": "HSE06, with r²SCAN's change to the finer mesh in its energy", "charge": 1, "stable_for_fermi_levels_eV": [0.0, 0.63], "net_spin_μB": 0, "structure": "One F lies between the sites, with 1 Si at 1.70 Å and 1 Ge at 1.95 Å. One C lies on a 4-fold site of Si, with 4 Ge at 2.00 to 2.11 Å. Those two atoms are 2.94 Å apart. Of the host's other atoms, these have drawn apart: Ge–Si from 2.40 to 3.64 Å.", "energy_eV": {"HSE06": -419.911}, "of_which_Kumagai_Oba_correction_eV": 0.088, "nearest_atoms": ["F 1.03 -0.18 1.03", "C -1.03 0.18 -1.03", "Si 2.13 0.54 2.12", "Ge -0.09 -1.32 -0.09", "Ge -2.25 -1.01 -2.25", "Ge -2.15 1.40 0.26", "Ge 0.26 1.40 -2.16", "Ge 0.48 1.72 3.34", "Ge 3.34 1.72 0.47", "Si -1.04 -2.56 1.77", "Si 1.78 -2.56 -1.05", "Ge 3.29 -1.16 3.29"]}, {"method": "HSE06, with r²SCAN's change to the finer mesh in its energy", "charge": 0, "stable_for_fermi_levels_eV": null, "net_spin_μB": 1, "structure": "One F lies between the sites, with 1 Si at 1.65 Å. One C lies on a 4-fold site of Si, with 4 Ge at 2.04 to 2.09 Å. One Ge lies between the sites, with 1 C at 2.04 Å, 1 F at 2.18 Å, 2 Si at 2.42 to 2.43 Å and 1 Ge at 2.86 Å. A 4-fold site of Ge is empty, 1.23 Å from the F, 2.54 Å from the C and 1.04 Å from the Ge. Its largest moments, in μB, are 0.30 on Ge.", "energy_eV": {"HSE06": -419.16}, "of_which_Kumagai_Oba_correction_eV": 0}, {"method": "HSE06, with r²SCAN's change to the finer mesh in its energy", "charge": -1, "stable_for_fermi_levels_eV": [0.63, 1.1], "net_spin_μB": 0, "structure": "One F lies between the sites, with 3 Si at 1.84 to 2.38 Å. One C lies on a 4-fold site of Si, with 4 Ge at 2.06 to 2.12 Å and 1 F at 2.63 Å. Those two atoms are 2.63 Å apart.", "energy_eV": {"HSE06": -418.648}, "of_which_Kumagai_Oba_correction_eV": 0.092, "nearest_atoms": ["F 0.79 0.68 0.79", "C -0.79 -0.68 -0.79", "Si 1.81 -0.47 1.81", "Ge -1.99 -1.86 -1.99", "Ge 0.45 0.55 -1.98", "Ge -1.98 0.55 0.45", "Ge 0.42 -1.92 0.43", "Si 1.97 2.06 -0.76", "Si -0.76 2.06 1.97", "Ge 3.49 0.75 0.60", "Ge 0.60 0.75 3.49", "Ge 0.62 3.52 0.62"], "next_state_found": {"method": "HSE06, with r²SCAN's change to the finer mesh in its energy", "higher_by_eV": {"HSE06": 0.1}, "net_spin_μB": 0, "structure": "One C lies on a 4-fold site of Si, with 4 Ge at 2.08 to 2.10 Å. One F lies between the sites, with 4 Ge at 2.44 to 2.49 Å and 6 Si at 2.64 to 2.92 Å. Those two atoms are 4.59 Å apart."}}], "search": {"charges_tried": [-3, -2, -1, 0, 1, 2, 3], "r2SCAN_relaxations_in_the_small_cell": 408, "r2SCAN_relaxations_in_the_main_cell": 35, "HSE06_relaxations": 11}, "host_crystal": {"lattice": "relaxed in r²SCAN", "primitive_cell_Å": ["2.7725 -2.7725 0.0000", "-2.7725 0.0000 -2.7724", "2.7725 2.7725 0.0000"], "atoms_Å": ["Ge 2.7725 2.7725 0.0000", "Si 1.3863 -1.3863 -1.3862"], "static_permittivity_in_r2SCAN_xx_yy_zz": [13.0, 13.0, 13.0], "supercells": {"small": {"atoms": 64, "nearest_image_Å": 11.1}, "main": {"atoms": 216, "nearest_image_Å": 16.6, "matrix": [[3, 6, 3], [3, 0, 3], [3, 0, -3]], "k_point": [0.23, -0.23, -0.25]}, "large": {"atoms": 512, "nearest_image_Å": 22.2}}}, "notes_on_the_results": {"notes_with_values_in_HSE06_unless_they_name_another_method": ["C_Si–F_i(+1) is metastable: in r²SCAN the same atoms are 0.30 eV lower as another defect, which isn't counted and wasn't itself searched. There: One Ge lies 0.74 Å from a 4-fold site of Si, with 1 F at 1.86 Å, 1 C at 2.05 Å, 2 Ge at 2.48 Å and 1 Si at 3.07 Å. One F lies between the sites, with 2 Ge at 1.86 to 1.95 Å. One C lies on a 4-fold site of Ge, with 3 Si at 1.98 to 2.02 Å and 1 Ge at 2.05 Å.", "C_Si–F_i(0) has more of the host's atoms off their sites than at -1, so its further carriers may be held by the rearranged host as much as by the defect.", "C_Si–F_i(-1) is metastable: in r²SCAN the same atoms are 1.06 eV lower as another defect, which isn't counted and wasn't itself searched. There: One Ge lies 0.30 Å from a 4-fold site of Si, with 1 C at 2.18 Å, 1 F at 2.33 Å and 3 Ge at 2.47 to 2.52 Å. One C lies on a 4-fold site of Ge, with 3 Si at 1.97 to 2.06 Å, 1 Ge at 2.18 Å and 1 F at 2.56 Å. One F lies between the sites, with 1 Si at 1.75 Å.", "C_Si(0) is metastable: in r²SCAN the same atoms are 0.65 eV lower as another defect, which isn't counted and wasn't itself searched. There: One Ge lies 0.33 Å from a 4-fold site of Si, with 1 C at 2.15 Å and 3 Ge at 2.49 Å. One C lies on a 4-fold site of Ge, with 3 Si at 2.00 Å and 1 Ge at 2.15 Å. Those two atoms are 2.15 Å apart.", "F_i(+1) is metastable: in r²SCAN the same atoms are 0.20 eV lower as another defect, which isn't counted and wasn't itself searched. There: One Si lies 0.56 Å from a 4-fold site of Ge, with 1 F at 1.76 Å, 2 Si at 2.33 Å and 1 Ge at 2.37 Å. One F lies between the sites, with 2 Si at 1.75 to 1.76 Å. One Ge lies on a 4-fold site of Si, with 1 Si at 2.37 Å and 3 Ge at 2.43 to 2.45 Å.", "In r²SCAN, at some Fermi levels, the atoms of F_i are lower as another defect of charge +1, which isn't counted. There: One Si lies 0.56 Å from a 4-fold site of Ge, with 1 F at 1.76 Å, 2 Si at 2.33 Å and 1 Ge at 2.37 Å. One F lies between the sites, with 2 Si at 1.75 to 1.76 Å. One Ge lies on a 4-fold site of Si, with 1 Si at 2.37 Å and 3 Ge at 2.43 to 2.45 Å."]}, "run_times": ["search of many r²SCAN relaxations, four at a time, in the small cell, 10 runs (64 to 65 atoms): 851 to 2,031 s each on 16 vCPUs (AMD EPYC).", "r²SCAN relaxation, in the main cell, 36 runs: 5 to 11 s each on one H100.", "HSE06 band edges, in the primitive cell (2 atoms): 12 s on 32 vCPUs (AMD EPYC).", "r²SCAN band edges, in the primitive cell, 2 runs (2 atoms): 7 to 19 s each on 32 vCPUs (AMD EPYC).", "HSE06 relaxation, in the main cell, 12 runs: 10 to 33 s each on one H100.", "r²SCAN single point, in the main cell on 2×2×2 k-points, 16 runs: 7 to 14 s each on one H100.", "r²SCAN single point, in the main cell, 6 runs: 4 to 6 s each on one H100.", "r²SCAN relaxation, in the large cell, 3 runs: 13 to 20 s each on one H100."]}